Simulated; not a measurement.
{"formula": "C4H9NOS2", "space_group": "P-1", "property": "spin–orbit splittings at the band edges", "method": {"name": "r²SCAN with spin–orbit coupling", "program": "dft", "known_error": "In our tests on 11 semiconductors with no atom heavier than tellurium, r²SCAN's split-off energies were typically 5% under the measured ones (in Carrier and Wei, arXiv:cond-mat/0403409), while its gaps are usually too narrow, and its spin splittings have had only one test against measurement (Sakano et al., arXiv:1205.3005)."}, "notes": ["The bands, and so the gap, were made self-consistent with spin–orbit coupling, with no atom moved.", "The crystal has an inversion, which with time reversal keeps every level twofold, so no band's spins are split.", "Coordinates of k are in the reciprocal axes of the conventional cell.", "The remaining notes are on the crystal's structure and ground state.", "In a crystal of molecules, the gap in r²SCAN+rVV10 was typically 35 to 45% narrower than by G₀W₀ in our tests."], "values": {"r²SCAN_gap_without_the_coupling_eV": 4.65, "r²SCAN_gap_with_the_coupling_eV": 4.66, "valence_top_at": "near k = (−0.21, 0.33, 0.04)", "conduction_bottom_at": "near k = (0.19, 0.34, 0.08)", "valence_spin_splitting_meV": 0, "valence_spin_splitting_coefficient_α_eV_Å": 0, "conduction_spin_splitting_meV": 0, "conduction_spin_splitting_coefficient_α_eV_Å": 0}, "structure": {"cell": {"a": 6.489, "b": 6.746, "c": 8.058, "alpha": 110.41, "beta": 94.05, "gamma": 94}, "sites": [["C", "2i", 0.0537, 0.4159, 0.2233], ["C", "2i", 0.1938, 0.2183, 0.4537], ["C", "2i", 0.2253, 0.3781, 0.1007], ["C", "2i", 0.4181, 0.0835, 0.2125], ["H", "2i", 0.0868, 0.5563, 0.845], ["H", "2i", 0.0983, 0.5563, 0.3423], ["H", "2i", 0.1366, 0.1699, 0.5592], ["H", "2i", 0.1797, 0.2429, 0.9773], ["H", "2i", 0.2556, 0.3853, 0.5094], ["H", "2i", 0.2595, 0.5208, 0.0684], ["H", "2i", 0.2922, 0.9949, 0.1097], ["H", "2i", 0.4067, 0.8479, 0.4477], ["H", "2i", 0.4431, 0.9999, 0.8127], ["O", "2i", 0.3008, 0.8741, 0.3648], ["N", "2i", 0.3635, 0.0922, 0.388], ["S", "2i", 0.0293, 0.8013, 0.7047], ["S", "2i", 0.4744, 0.342, 0.198]], "relaxed_in": "r²SCAN+rVV10", "starting_structure": "a measured one from the Crystallography Open Database"}, "ground_state": {"method": "r²SCAN+rVV10", "program": "dft", "energy_above_hull_meV_per_atom": 254, "magnetic_order": "none"}, "notes_on_the_results": {"notes": ["Without the coupling, neither edge is a threefold level that lies clear of the other bands, so no split-off energy is given.", "The remaining notes are on the crystal's structure and ground state.", "Its volume ends 6% smaller than in the measured structure from which it began. The calculation leaves out thermal and zero-point expansion.", "The crystal's relaxation began in space group P1 with 34 atoms in the primitive cell, and ended within 0.03 Å of the higher symmetry of space group P-1."]}, "run_times": {"this_property": ["r²SCAN single point, 2 runs (34 atoms): 8 s (36 k-points) and 17 s (120 k-points) on 16 vCPUs (AMD EPYC).", "r²SCAN single point with band energies, 3 runs (34 atoms, 36 k-points): from 12 s (bands at 46 k-points) to 23 s (bands at 118 k-points) on 16 vCPUs (AMD EPYC), summing to 48 s.", "r²SCAN+SOC single point with band energies (34 atoms, 36 k-points, with a search for the band edges over many further k-points): 19 s on 16 vCPUs (AMD EPYC).", "Together these used 25 vCPU-minutes."]}}